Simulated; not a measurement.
{"formula": "ZnGeP2", "space_group": "I-42d", "property": "point defect", "of": {"defect": "interstitial Ge"}, "method": {"name": "r²SCAN supercell at one k-point, searched from several starting structures in PBEsol, corrected for its size, and set against HSE06's band edges", "program": "VASP 6.6.1, with our DFT code for the band edges and the permittivity, and pydefect 0.10.1 for the correction", "known_error": "This sort of defect wasn't checked systematically, but donors' levels deeper than 0.1 eV were 0.4 eV from measured ones on average, and anion vacancies' 0.6 eV; formation energies were 0.5 eV off for Schottky and Frenkel pairs, nearly all in halides, and a like calculation of neutral oxygen vacancies was 0.8 eV off."}, "notes": ["Charges from +4 to −4 were calculated, in a supercell of 48 atoms whose images lie 10.1 Å apart. There, at one mean-value k-point, away from Γ, VASP relaxed 31 defect structures with PBEsol, and then, with r²SCAN, the best at each charge that the defect held. A relaxation stops, often at its first step in the second functional, once it is predicted to gain under 4 meV more in the first or 8 meV in the second, and that gain is counted. One that runs out of steps may have up to 50 meV left. The size correction (after Kumagai and Oba) uses a static permittivity of 12.1 to 12.4 by axis.", "The remaining notes are on the crystal's structure and ground state.", "The gap in r²SCAN is typically 20 to 30% too narrow, by our tests."], "caution": "Some of these results are doubtful; see the notes after them.", "structure": {"cell": {"a": 5.447, "c": 10.73}, "sites": [["Zn", "4a", 0, 0, 0], ["Ge", "4b", 0, 0, 0.5], ["P", "8d", 0.2542, 0.25, 0.125]], "relaxed_in": "r²SCAN", "starting_structure": "a measured one from the Crystallography Open Database"}, "values": {"host_band_gap_eV": 1.89, "stable_charges": [2, 0, -1, -2], "transition_levels": [{"charges": "+2/0", "above_valence_band_eV": 0.83, "below_conduction_band_eV": 1.06}, {"charges": "0/-1", "above_valence_band_eV": 1.6, "below_conduction_band_eV": 0.29}, {"charges": "-1/-2", "above_valence_band_eV": 1.62, "below_conduction_band_eV": 0.26}], "formation_energy_with_fermi_level_at_valence_band_top_eV": {"+3": 3.42, "+2": 2.58, "+1": 3.66, "0": 4.23, "-1": 5.83, "-2": 7.45, "-3": 9.91, "-4": 12.15}, "formation_energy_with_fermi_level_in_mid_gap_eV": 4.23, "growth_for_these_energies": {"favours_the_defect": "most", "chemical_potentials_from_elements_at_0_K_eV": {"Ge": 0.0}, "in_equilibrium_with": ["elemental Ge"]}, "opposite_growth": {"chemical_potentials_from_elements_at_0_K_eV": {"Ge": -0.17}, "in_equilibrium_with": ["solid ZnP₂ from the Materials Project"], "adds_to_formation_energy_eV": 0.17}, "unpaired_electrons": {"+2": 0, "0": 0, "-1": 1, "-2": 0}, "capture_of_a_carrier": {"charge_before": 1, "captures": "hole", "zero_phonon_line_eV": 1.08, "relaxation_energy_eV": 0.16, "mean_phonon_energy_meV": 27, "huang_rhys_factor": 6.0, "classical_barrier_to_nonradiative_capture_eV": 1.28, "emission_peak_if_radiative_eV": 0.92, "emission_width_at_300_K_eV": 0.23}}, "ground_state": {"method": "r²SCAN", "program": "our DFT code", "energy_above_hull_meV_per_atom": 0, "magnetic_order": "none"}, "notes_on_the_results": {"notes": ["Aligned by the mean electrostatic potential, HSE06's valence-band top lies 0.29 eV below r²SCAN's, and its conduction-band bottom 0.16 eV above r²SCAN's, whose gap is 1.45 eV with the supercell's settings. Unless it is said below, a deep level stays put while those edges move, so its depth changes by that edge's shift.", "The level (+2/0) takes more than one electron at once (negative U), and there the charge +1 lies 0.26 eV higher.", "At a charge of +2, it has 2 Zn at 2.50 Å, 6 P at 2.50 to 3.04 Å and 2 Ge at 2.70 Å. At a charge of 0, it has 2 P at 2.26 to 2.70 Å, 1 Ge at 2.39 Å and 2 Zn at 2.69 Å, and one P atom has moved 1.2 Å away from it. At a charge of −1, with one unpaired electron and 34% of the atoms' spin on one Ge, it has 2 P at 2.29 to 2.74 Å, 1 Ge at 2.33 Å and 2 Zn at 2.61 to 2.66 Å, and one P atom has moved 1.2 Å away from it. At a charge of −2, it has 2 P at 2.29 to 2.40 Å, 2 Ge at 2.32 to 2.71 Å and 1 Zn at 2.57 Å, and 2 P atoms have moved 0.9 to 1.0 Å off their sites.", "At a charge of +1 the defect can capture a hole from the valence-band top, which frees 1.08 eV. The atoms then move, by 3.3 amu^½ Å in mass-weighted distance, and give 0.16 eV to phonons, so the emission peaks at 0.92 eV. Of that relaxation, 0.03 eV is the correction for the cell's size, mostly for the ions' polarisation beyond it. The motion and its forces are only those within the cell. By the forces that set off that motion, the phonons' mean energy is 27 meV, and so the Huang–Rhys factor is 6.0. That makes the band 0.16 eV wide at half its height in the cold, and 0.23 eV at 300 K. The two states' parabolas cross 1.3 eV up, which is the classical barrier to capture without light. Any error in HSE06's gap passes into these energies. This capture is at the level (+2/+1), 1.08 eV above the valence-band top and 0.81 eV below the conduction-band bottom. That isn't among the levels above, since the state at a charge of +1 misses being stable by 0.26 eV where it comes nearest. In that state, with one unpaired electron and 33% of the atoms' spin on one Ge, it has 3 P at 2.32 to 2.71 Å, 2 Zn at 2.46 Å and 2 Ge at 2.73 to 2.82 Å. Stiff modes rule the phonons' mean energy, so the Huang–Rhys factor is a lower bound. In our tests in GaN, this method's emission peaks were 0.15 to 0.9 eV too low.", "That near the conduction-band bottom, and at so high a charge, (−1/−2) may not lie in the gap at all, given the error of the correction for the cell's size.", "With the Fermi level at the valence-band top, the formation energy is 4.41 eV at a charge of +4. By these runs that charge is never stable, and in a larger cell the defect may not keep it.", "At a charge of +3 and −3, where it isn't stable, the last carriers may be the band's own, which only so small a cell holds near the defect. The size correction reaches 1.8 eV, so the energy at a charge of +3 is less sure. The charge −1 is stable by only 0.01 eV, which is within this method's error, so it may not be stable at all. Each charge's spin was chosen in PBEsol, at a k-point that splits degenerate levels, so a higher one may be the true one. Only its likeliest places were calculated, so a lower one may have been missed. Only the nearest neighbours are listed, so longer bonds may be left out.", "The remaining notes are on the crystal's structure and ground state.", "Learned potentials relaxed some other structures of this formula and put them higher, and DFT didn't calculate them, so one may still be lower."]}, "run_times": {"this_property": ["Our DFT code, r²SCAN single point (8 atoms, 75 k-points): 3 s on 4 vCPUs (AMD EPYC).", "Our DFT code, HSE06 single point with band energies (8 atoms, 5×5×5 k-mesh, bands at 3 k-points): 34 s on 16 vCPUs (AMD EPYC).", "Our DFT code, r²SCAN single point with band energies (8 atoms, 147 k-points, bands at 4 k-points): 4 s on 4 vCPUs (AMD EPYC).", "Our DFT code, r²SCAN DFPT Γ-point phonons, permittivity and Born charges with their ground state (8 atoms, 5×5×5 k-mesh, 6×6×6 k-mesh for the field's response in a reduced basis): 2.2 min on 16 vCPUs (Intel Xeon).", "pydefect, finite-size charge corrections, 35 runs: 2 to 3 s each on 4 vCPUs, summing to 75 s.", "Its runs, timed or not, include those on the perfect crystal, and any on an element, but not those behind its hull of competing phases."]}}